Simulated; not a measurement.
{"formula": "NaAg2UCl8", "space_group": "P-1", "property": "magnetic ground state among collinear orders", "method": {"name": "r²SCAN+U (U = 1 eV on uranium)", "program": "dft", "known_error": "On oxides and halides of Ce and uranium we have tested it on only two measured magnets, which are too few to give its error."}, "notes": ["The moments are spins alone, and a site's is that within a sphere whose radius is about 0.4 of its atom's shortest bond.", "A label such as Cl1 counts that element's sites, in the structure's order.", "The values with spin–orbit coupling rest on a further run, with no atom moved and the spins started along c. All the others leave it out. A small change in an actinide's spin doesn't show that the coupling matters little.", "The moments on uranium are the spins alone, without the orbital moment, which opposes the spin and is usually as large or larger. The real moments on uranium, and their order, may be quite different, or they may vanish.", "In our tests on UO₂, CeO₂ and CeF₃, the gap in r²SCAN+U was about 1 to 3 eV too narrow (against the measured gaps in Chen and Kaltsoyannis, J. Phys. Chem. C 126, 11426, 2022; Lukens et al., Chemical Science, 2023; and Itoh et al., Journal of Luminescence, 2009).", "With spin–orbit coupling a gap in r²SCAN+U is usually too narrow, so it needn't be nearer the real one than the gap without."], "caution": "Some of these results are doubtful; see the notes after them.", "values": {"magnetic_order": "ferromagnetic", "kind_of_order_is_decided_in_this_method": false, "net_moment_μB_per_formula_unit": 1.0, "magnetisation_T": 0.034, "site_moments_μB": {"U": 1.15, "Cl1": -0.03, "Cl2": -0.04, "Cl3": -0.04}, "with_spin_orbit": {"sizes_of_spin_moments_μB": {"U": 1.05}, "net_spin_moment_μB_per_formula_unit": 0.93}, "without_it_on_the_same_k_points": {"sizes_of_spin_moments_μB": {"U": 1.15}, "net_spin_moment_μB_per_formula_unit": 1.0}, "list_of_orders": [{"order": "spins opposed in none of the U–U pairs at 6.50 Å, all at 6.62 Å and all at 8.41 Å", "energy_meV_per_magnetic_atom": -0.2}, {"order": "spins opposed in none of the U–U pairs at 6.50 Å, all at 6.62 Å and none at 8.41 Å", "energy_meV_per_magnetic_atom": -0.2}, {"order": "spins opposed in none of the U–U pairs at 6.50 Å, none at 6.62 Å and all at 8.41 Å", "energy_meV_per_magnetic_atom": -0.2}, {"order": "spins opposed in all of the U–U pairs at 6.50 Å, none at 6.62 Å and all at 8.41 Å", "energy_meV_per_magnetic_atom": -0.2}, {"order": "parallel spins", "energy_meV_per_magnetic_atom": 0}]}, "structure": {"cell": {"a": 6.504, "b": 6.617, "c": 8.41, "alpha": 105.45, "beta": 90.85, "gamma": 101.64}, "sites": [["Na", "1a", 0, 0, 0], ["Ag", "2i", 0.4798, 0.6607, 0.1737], ["U", "1b", 0, 0, 0.5], ["Cl", "2i", 0.0916, 0.751, 0.2306], ["Cl", "2i", 0.1298, 0.7858, 0.6713], ["Cl", "2i", 0.3656, 0.2385, 0.5262], ["Cl", "2i", 0.3848, 0.2442, 0.0802]], "relaxed_in": "r²SCAN+U (U = 1 eV on uranium)", "starting_structure": "a calculated one from the Alexandria database"}, "ground_state": {"method": "r²SCAN+U", "program": "dft", "energy_above_hull_meV_per_atom": 53}, "notes_on_the_results": {"notes": ["By their coarse meshes of k-points, the list's energies can be several meV off.", "The lowest orders that were compared lie within 1 meV per magnetic atom of each other, so in this method the crystal would order only below about 10 K, if at all, unless other pairs of spins couple more strongly.", "The magnetic order is undecided, since the lowest states are too close to rank with confidence. One of them has opposed spins and no net moment, and the values are for another.", "No state is clearly lower than this one, of those found from nine collinear starts. The list's distances and energies, per U, are from rougher runs with fewer k-points, on the structure relaxed from parallel spins. With the full k-points, and relaxed only where that promised a gain, the best other state lies 0.1 meV per U lower. That is so slight that parallel spins are shown by convention. In the rougher runs, an opposed order at −0.2 meV per U has a gap in r²SCAN+U that is 0.06 eV wider than parallel spins'. The list leaves out further states, from −0.1 up.", "The electrons with a U may settle in several states, and this is the lowest that a search found in this cell."]}}